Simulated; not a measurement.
{"formula": "Hf4GaSi", "space_group": "P4/mcc", "property": "optical response and colour of a metal", "method": {"name": "r²SCAN", "program": "dft", "known_error": "In our tests on 21 metals, its reflectance near 633 nm missed the measured one by 4 percentage points in the median, but by 19 to 28 in copper, TiN and AuAl₂, and in an earlier test by 38 in VN."}, "notes": ["The spectrum is that of independent particles, without local fields or spin–orbit coupling. The free electrons' damping isn't calculated, but taken as 0.1 eV. The transitions between bands are smeared by 0.1 eV, and their lifetimes, which would smooth peaks and dips, are left out.", "A reflectance is a flat surface's at normal incidence, and the colour is that of its mirror reflection in daylight. They and ε are means over polarisations. The film is free-standing and has that mean ε, and the sunlight is AM1.5G. The sphere is far smaller than the wavelength, and a value for a range is a mean over photon energy.", "The lowest plasmon is taken as the first energy at which ε₁ rises through zero with an ε₂ under 2, or under 5 if that zero is sharp. The strongest peak of energy loss can lie far higher. Over 8 eV ε₁ often grazes zero, so the plasmon can be many eV wide, and another zero could have counted. Its energy hasn't been tested against measurement."], "structure": {"cell": {"a": 6.625, "c": 5.209}, "sites": [["Hf", "8m", 0.1583, 0.3482, 0], ["Ga", "2a", 0, 0, 0.25], ["Si", "2c", 0.5, 0.5, 0.25]], "relaxed_in": "r²SCAN", "starting_structure": "a calculated one from the Alexandria database"}, "values": {"unscreened_plasma_energy_of_free_electrons_eV": 3.47, "least_unscreened_plasma_energy_over_polarisations_eV": 2.91, "polarisation_of_plasmon_and_onset": "along c", "lowest_plasmon_eV": 16.95, "interband_onset_eV": null, "reflectance_percent": {"450 nm": 45, "550 nm": 44, "633 nm": 46, "650 nm": 48}, "permittivity_at_633_nm": {"ε1": 2.9, "ε2": 14}, "interband_ε2": {"0.5 eV": 54, "0.75 eV": 29, "1 eV": 24, "1.25 eV": 24, "1.5 eV": 19, "2 eV": 14, "3 eV": 14, "5 eV": 7.6}, "colour_CIELAB": {"L*": 73, "a*": 0, "b*": -1, "C*": 1}, "sunlight_absorbed_by_an_opaque_piece_percent": 47, "daylight_through_a_10_nm_film_percent": 30, "width_of_hyperbolic_range_eV": 0.0, "absorption_of_a_small_sphere_in_water_um2_per_um3": {"400 to 700 nm": 15, "700 to 1350 nm": 6.0}, "mean_interband_ε2_from_800_to_2500_nm": 28}, "ground_state": {"method": "r²SCAN", "program": "dft", "energy_above_hull_meV_per_atom": 0, "magnetic_order": "none"}, "notes_on_the_results": {"notes": ["The free electrons' plasma energy is 3.47 eV (2.9 across c and 4.4 along c). The plasmon is given for light polarised along c, where the crystal conducts best. That polarisation's ε₁ first rises through zero at 2.12 eV, but with an ε₂ of 11 that is too damped to count as a plasmon. The lowest zero that is sharp, or has little loss, is the plasmon at 16.95 eV.", "Up to 8 eV, the mean ε₂ of the transitions between bands has a local peak of 12 at 6.5 eV. For light polarised along c, the ε₂ of the transitions between bands is already over 1 at 0.3 eV, the lowest energy that is looked at, so no onset is given. A clear window, in which it stays under 1 just above the plasmon, is looked for only where the plasmon lies under 5 eV.", "At 633 nm, by axis, ε is 5.6 + 16i across c and −2.4 + 11i along c. Depending on the polarisation, it reflects 45% across c and 49% along c, a contrast of 3 points by the unrounded values.", "The absorption of a small sphere of it in water has no strong, clear peak between 0.5 and 5 eV, but rises to 49 μm² per μm³ by 5 eV. The sphere's plasmon needs ε₁ near −3.5 and a small ε₂.", "From 0.84 eV to 2.11 eV, ε₁ is negative for one polarisation and positive for another, and that is the widest of several such stretches. But to count as hyperbolic it has to be larger in size than ε₂ in both, and no such range is 0.05 eV wide. Within that stretch it comes nearest at 1.89 eV, where ε is 5.3 + 16i across c and −3.6 + 11i along c."]}, "run_times": {"this_property": ["r²SCAN single point with independent-particle optics (12 atoms, 250 k-points, 229 bands, k·p interpolation between the k-points): 2.4 min on 4 vCPUs (AMD EPYC)."]}}